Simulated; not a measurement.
{"property": "migration barrier, by several methods", "host": "SiC", "host_structure": "4H", "defect": "interstitial Ca", "charge": 2, "unpaired_electrons": 0, "definition": "The highest point of the lowest path that was found on which the guest can travel without end in at least one direction, counted from the defect's lowest form (a form is a relaxed local minimum), at a fixed charge and spin. As for diffusion in equilibrium, the path needn't pass through that form, though a guest that starts there has to get out of it first. The guest may take a host atom's site while that atom stays beside it (within 3.3 Å for the lowest form, unless the path has a lower one, and about 4.7 Å on the way, or 0.3 Å more in the larger cell). It leaves out the energy to form the defect, and any trapping at others. That path is r²SCAN's, for travel within the (0 0 1) plane. Only this charge was tried. It needn't be the stable one at a given Fermi level.", "in_every_method": "The structures are r²SCAN's, in fixed supercells on the host's r²SCAN lattice, and the other methods' values are at those. A method shares the doubts of those that it builds on. There is no zero-point, thermal or spin–orbit term, and the two functionals have no added dispersion term. The values are for supercells with no spin polarisation, and a state with opposite moments on two parts of the defect can be lower. A charged cell has a uniform background, and no correction, which would nearly cancel in a barrier.", "check_against_measurements": "Only the two functionals were set against measurements of anything like this defect. The search can miss a lower form or path, which no later method would mend, and a measured barrier can include trapping or be along a harder direction.", "methods": [{"method": "r²SCAN", "program": "dft", "how": "Plane-wave PAW DFT, on the host's r²SCAN lattice, with the supercell fixed and all atoms free. Forms were relaxed from many starts and joined by climbing-image elastic bands, in r²SCAN at 420 eV, in 96 sites with one mean-value k-point. The search then went on from its low forms and hops in 400 sites with one mean-value k-point. In all it took 94 relaxations and 88 bands in r²SCAN. r²SCAN's barrier is from single points on the deciding structures, at 520 eV with 2×2×2 k-points. Those runs were made earlier, and aren't among the times below.", "known_error": "It missed 10 loosely measured barriers of interstitials, most in nitrides, by 0.43 eV on average (at worst 1.15 too low).", "barrier_eV": 2.72}, {"method": "HSE06", "program": "dft", "how": "r²SCAN's value, plus the change from r²SCAN to HSE06 in self-consistent single points, in 96 sites at 520 eV with one mean-value k-point.", "known_error": "With its own structures it did about as well as r²SCAN on those.", "barrier_eV": 2.74}, {"method": "RPA+ on r²SCAN's orbitals", "program": "dft", "how": "r²SCAN's value, plus the change from r²SCAN to exact exchange with random-phase correlation and a local short-range correction, evaluated once on r²SCAN's orbitals. That is for the whole cell of 96 sites at 500 eV, without the cores' correlation, at the one k-point (½, ½, 0).", "known_error": "It wasn't checked on this sort of defect, and was no nearer than r²SCAN to other guests' measured barriers. Another k-point moved its change by up to 0.24 eV in a test with a small gap, and by 0.03 or less in four others.", "barrier_eV": 2.86, "each_run_with_its_scf": ["10.9 minutes on 32 vCPUs, with 19 GiB", "11.0 minutes on 32 vCPUs, with 19 GiB"]}, {"method": "RPA+ on HSE06's orbitals", "program": "dft", "how": "HSE06's value, plus the change from HSE06 to exact exchange with random-phase correlation and a local short-range correction, evaluated once on HSE06's orbitals. That is for the whole cell of 96 sites at 500 eV, without the cores' correlation, at the one k-point (½, ½, 0).", "known_error": "It wasn't checked on this sort of defect, and was no nearer than r²SCAN to other guests' measured barriers. Other k-points moved its change by up to 0.05 eV in five hops in Si and Ge.", "barrier_eV": 2.85, "each_run_with_its_scf": ["12.3 minutes on 32 vCPUs, with 24 GiB", "12.5 minutes on 32 vCPUs, with 24 GiB"]}, {"method": "CCSD(T) embedded in RPA+", "program": "dft", "how": "The value in RPA+ on HSE06's orbitals, plus the change when coupled cluster with singles, doubles and perturbative triples replaces it for 64 electrons on and around 1 Ca, 7 C and 3 Si, in the same cell and at the same k-point. It keeps about 8 to 11 virtual natural orbitals for each occupied one, with an MP2 correction for more. The rest of the crystal stays in RPA+.", "known_error": "It wasn't checked on this sort of defect, and was no nearer than r²SCAN to other guests' measured barriers. A larger region or more virtual orbitals moved it by up to 0.03 eV in five simple closed-shell hops.", "barrier_eV": 2.83, "each_run_with_its_scf_and_rpa": ["41.2 minutes on 32 vCPUs, with 41 GiB", "42.5 minutes on 32 vCPUs, with 43 GiB"]}], "warnings_in_those_runs": {"correlation_precision": "With these settings, the correlated method runs partly below double precision."}, "structures": {"about": "r²SCAN's places in the smaller cell, in Å, of the atoms near the change, at the minimum and then at the saddle, where like atoms are paired by nearness. The saddle needn't lie beside the minimum, so the arrows needn't show a single hop, and an atom's periodic image may be nearer to the guest than the place that is shown. A star marks CCSD(T)'s region.", "unit_cell_ang": [[3.078, 0.0, 0.0], [-1.539, 2.665, 0.0], [0.0, 0.0, 10.077]], "supercell_ang": [[0.0, 0.0, 10.077], [0.0, 10.661, 0.0], [-9.233, -5.33, 0.0]], "atoms": ["Ca* 0.00 0.00 0.00 → 0.00 0.19 -2.32", "C* 0.00 1.79 -1.60 → 0.00 1.92 -1.25", "C* 0.00 0.00 -4.09 → 0.00 -0.09 -4.35", "C* 1.55 -0.90 -1.60 → 1.61 -0.92 -1.55", "C* -1.55 -0.90 -1.60 → -1.61 -0.93 -1.55", "C* 1.63 0.94 0.99 → 1.57 0.90 1.07", "C* -1.63 0.94 0.99 → -1.57 0.90 1.07", "C* 0.00 -1.88 0.99 → 0.00 -1.78 0.98", "Si* 1.74 1.00 -1.08 → 1.65 1.02 -0.76", "Si* -1.74 1.00 -1.08 → -1.65 1.02 -0.76", "Si* 0.00 -2.01 -1.08 → 0.00 -1.89 -0.87", "Si 1.54 -0.89 -3.49 → 1.68 -1.01 -3.60", "Si -1.55 -0.89 -3.49 → -1.68 -1.01 -3.60", "Si 0.00 1.78 -3.49 → 0.00 1.87 -4.13", "Si 0.00 1.90 1.67 → 0.00 1.83 1.59", "Si 1.64 -0.95 1.67 → 1.57 -0.91 1.56", "Si -1.64 -0.95 1.67 → -1.57 -0.91 1.56"]}, "run_times": ["r²SCAN single point, in the DFT code, 2 runs (97 atoms): 5 to 6 s each on 16 vCPUs (AMD EPYC).", "HSE06 single point, in the DFT code, 2 runs (97 atoms): 19 to 24 s each on 16 vCPUs (AMD EPYC).", "RPA+ single point on r²SCAN's orbitals, in the DFT code, 2 runs (97 atoms): 654 to 660 s each on 32 vCPUs (AMD EPYC).", "RPA+ single point on HSE06's orbitals, in the DFT code, 2 runs (97 atoms): 740 to 752 s each on 32 vCPUs (AMD EPYC).", "CCSD(T) within RPA+ single point on HSE06's orbitals, in the DFT code, 2 runs (97 atoms): 2,477 to 2,549 s each on 32 vCPUs (AMD EPYC)."]}